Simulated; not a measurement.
{"material": "Mg₂Y on GaN(0001)", "family": "contacts to nitride semiconductors", "design": {"semiconductor": "GaN", "face": "(0001)", "contact": "Mg2Y"}, "name": "Mg₂Y on GaN(0001)", "semiconductor": "GaN", "semiconductor_face": "(0001)", "contact": "Mg2Y", "contact_structure": "relaxed from COD 1538856", "contact_space_group": "P6_3/mmc", "spin": "none, so any magnetic order is left out", "terminating_element": null, "segregated_element": null, "method": "Periodic cells of alternating semiconductor and contact, each with two interfaces and its own orientation of the contact, which takes the strain. The learned potential PET-MAD chose each cell's endings and arrangement. Our DFT code then relaxed all but the semiconductor's middle in r²SCAN (PAW, 480 eV). A barrier joins r²SCAN's Fermi level to the bulk's HSE06 band edges through the electrostatic potential in that middle, with spin–orbit coupling in the valence edge. It is the named face's, and the interface energy is the mean of that face's and the opposite one's. The interface energy is against the bulk semiconductor and the strained contact, whose strain energy is the learned potential's, at the chemical potentials given, which are in the middle of any range that is left free, and against the pure element for any added atoms. That with no reservoir has each cell at the potentials that favour it least, of those that the two crystals allow. A relaxation has settled once its forces are under 0.12 eV/Å and the next step promises under 0.03 eV, or once they are under 0.35 eV/Å and two steps have gained under 0.03 eV.", "check_against_measurements": {"summary": "This method failed its comparison with measurements on such contacts. Against published electron barriers of 13 contacts on GaN and AlN, it was 1.16 eV off (root mean square), though studies of n-type and p-type layers differ by more than that among themselves. Within one study, the difference between two contacts was 1.00 eV off, which is worse than the 0.42 eV of predicting none. AlGaN₂, BN, most compounds and interface energies are unchecked. That comparison came before the search was made to favour stoichiometric faces, and a rerun of most of its cases was still worse than predicting none. The calculated gaps of GaN and AlN are 3.15 and 5.61 eV, against a measured 3.43 (Liu et al., MRS Proceedings) and 6.02 (Physical Review B 82, 075208, 2010). So these values are this method's, and aren't known to be a real contact's.", "properties": {}}, "notes": ["on this polar face the barrier is rough, as the potential's slope in the semiconductor's middle is followed in a straight line to the face", "every interface is clean and at 0 K; the search lets the outer 3 to 4 Å of each crystal mix, which for a reactive metal can take up most or all of the contact, as that may be only 11 Å thick", "the search is short and can miss the lowest arrangement, and the barriers have no image lowering or band bending", "the k-mesh is shifted to leave out the zone's centre, so states at a band's very edge aren't sampled; a negative barrier means that the Fermi level lies in the band, and its size is rough", "VASP supplied the band edges' small steps from the k-mesh to the true extrema, and the spin–orbit shift", "in choosing the cells, any more or less N than a stoichiometric face has was priced at whichever end of the semiconductor's range of chemical potentials favours it least", "the search could add or remove outer atoms, so the element that meets the contact needn't be the one that usually ends this face"], "caution": "Some of these results are doubtful; see the notes after them.", "electron_barrier_eV": -0.52, "hole_barrier_eV": 3.67, "hse06_band_gap_eV": 3.15, "interface_energy_J_per_m2": -0.7, "interface_energy_with_no_reservoir_J_per_m2": 0.02, "values_are": "means over the cells", "cells_without_a_result": 0, "barrier_standard_error_eV": 0.27, "barrier_standard_error_is": "from the 0.27 eV by which such a contact's cells usually scatter", "chemical_potentials_against_the_elements_eV": {"Ga": -0.65, "N": -0.65, "Mg": -0.09, "Y": -0.18}, "cells": [{"contact_face": "(0001)", "contact_strains_percent": [5.3, 5.3], "area_angstrom2": 35.2, "formula": "Ga31Mg14N35Y10", "electron_barrier_eV": -0.52, "hole_barrier_eV": 3.67, "interface_energy_J_per_m2": -0.7, "rough_electron_barrier_at_the_opposite_face_eV": 1.13, "depth_of_the_deepest_atom_whose_bonding_differs_from_the_bulks_angstrom": 5.5, "k_mesh": [6, 6, 1], "largest_force_eV_per_angstrom": 0.114, "relaxation_settled": true, "thickest_mixed_layer_angstrom": 1.6, "contact_atoms": 24, "contact_atoms_over_3.6_angstrom_from_the_semiconductors": 15, "structure_from_the_learned_potential": {"lattice_angstrom": [[6.377, 0.0, 0.0], [-3.188, 5.523, 0.0], [1.301, 1.716, 40.562]], "species": ["Mg", "Mg", "Mg", "Mg", "Y", "Y", "N", "N", "N", "N", "Ga", "Ga", "Ga", "Mg", "N", "N", "N", "N", "Ga", "Ga", "Ga", "Ga", "N", "N", "N", "N", "Ga", "Ga", "Ga", "Ga", "N", "N", "N", "N", "Ga", "Ga", "Ga", "Ga", "N", "N", "N", "N", "Ga", "Ga", "Ga", "Ga", "N", "N", "N", "N", "Ga", "Ga", "Ga", "Ga", "N", "N", "N", "N", "Ga", "Ga", "Ga", "Ga", "Ga", "Ga", "Ga", "N", "N", "N", "Ga", "N", "Y", "Y", "N", "N", "N", "Y", "Mg", "Y", "Mg", "Mg", "Mg", "Y", "Mg", "Y", "Mg", "Mg", "Mg", "Y", "Mg", "Y"], "cartesian_positions_angstrom": [[-1.579, 4.579, -15.108], [1.558, 4.584, -15.11], [-0.008, 1.866, -15.113], [-0.002, 0.003, -12.767], [3.187, 1.84, -12.598], [0.0, 3.682, -12.333], [-1.581, 2.765, -10.96], [1.587, 2.767, -10.961], [0.003, 5.508, -10.96], [6.381, -0.0, -10.725], [0.004, 1.814, -10.104], [1.622, 4.614, -10.105], [-1.615, 4.615, -10.104], [3.192, 1.837, -9.881], [1.584, 4.596, -8.161], [0.003, 1.856, -8.161], [-1.578, 4.596, -8.161], [3.191, 1.842, -7.942], [0.003, 0.001, -7.502], [0.003, 5.517, -7.438], [1.59, 2.766, -7.438], [-1.585, 2.766, -7.438], [0.001, 0.0, -5.546], [4.796, 2.769, -5.498], [0.001, 5.508, -5.499], [1.583, 2.769, -5.499], [1.598, 4.604, -4.863], [3.19, 1.842, -4.881], [-1.595, 4.604, -4.863], [0.002, 1.839, -4.863], [1.594, 4.602, -2.917], [3.188, 1.841, -2.917], [-1.594, 4.602, -2.917], [0.0, 1.841, -2.917], [0.0, 0.0, -2.277], [4.783, 2.761, -2.277], [0.0, 5.522, -2.277], [1.594, 2.761, -2.277], [0.0, 0.0, -0.32], [4.783, 2.761, -0.32], [0.0, 5.522, -0.32], [1.594, 2.761, -0.32], [1.594, 4.602, 0.32], [3.188, 1.841, 0.32], [-1.594, 4.602, 0.32], [0.0, 1.841, 0.32], [1.594, 4.602, 2.277], [3.188, 1.841, 2.277], [-1.594, 4.602, 2.277], [0.0, 1.841, 2.277], [0.0, 0.0, 2.917], [4.783, 2.761, 2.917], [0.0, 5.522, 2.917], [1.594, 2.761, 2.917], [0.008, -0.052, 4.95], [4.777, 2.744, 4.873], [-0.003, 5.565, 4.905], [1.592, 2.768, 4.908], [1.546, 4.64, 5.632], [3.194, 1.874, 5.586], [-1.533, 4.587, 5.655], [-0.003, 1.808, 5.178], [1.523, 3.418, 7.814], [-1.564, 3.645, 7.919], [0.014, 6.038, 8.364], [3.167, 2.277, 7.622], [0.035, 2.612, 8.744], [-1.568, 5.211, 9.277], [0.018, 0.746, 9.224], [1.444, 5.685, 9.638], [0.101, 4.098, 10.753], [3.704, 1.864, 11.178], [-0.84, 2.524, 12.186], [-0.468, 5.7, 12.448], [2.416, 3.471, 12.403], [1.142, 1.816, 13.151], [1.365, 5.153, 13.425], [4.473, 3.905, 13.593], [6.034, 0.769, 16.004], [2.915, 0.788, 16.054], [1.273, 3.586, 16.114], [4.479, 3.553, 17.704], [1.269, 1.691, 18.431], [1.298, 5.394, 19.003], [-1.893, 5.319, 20.775], [-0.366, 2.668, 20.779], [2.941, 2.664, 20.765], [1.293, 5.389, 22.538], [1.294, 1.709, 23.114], [4.48, 3.553, 23.857]]}, "structure_relaxed_in_r2scan": {"lattice_angstrom": [[6.377, 0.0, 0.0], [-3.188, 5.523, 0.0], [1.339, 1.667, 40.489]], "species": ["Mg", "Mg", "Mg", "Mg", "Y", "Y", "N", "N", "N", "N", "Ga", "Ga", "Ga", "Mg", "N", "N", "N", "N", "Ga", "Ga", "Ga", "Ga", "N", "N", "N", "N", "Ga", "Ga", "Ga", "Ga", "N", "N", "N", "N", "Ga", "Ga", "Ga", "Ga", "N", "N", "N", "N", "Ga", "Ga", "Ga", "Ga", "N", "N", "N", "N", "Ga", "Ga", "Ga", "Ga", "N", "N", "N", "N", "Ga", "Ga", "Ga", "Ga", "Ga", "Ga", "Ga", "N", "N", "N", "Ga", "N", "Y", "Y", "N", "N", "N", "Y", "Mg", "Y", "Mg", "Mg", "Mg", "Y", "Mg", "Y", "Mg", "Mg", "Mg", "Y", "Mg", "Y"], "cartesian_positions_angstrom": [[-1.593, 4.602, -15.095], [1.522, 4.611, -15.128], [-0.044, 1.896, -15.132], [0.021, -0.012, -12.742], [3.152, 1.858, -12.662], [-0.026, 3.692, -12.36], [-1.576, 2.77, -10.919], [1.578, 2.768, -10.938], [-0.001, 5.497, -10.92], [6.377, -0.003, -10.692], [0.0, 1.82, -10.111], [1.61, 4.608, -10.112], [-1.612, 4.61, -10.102], [3.193, 1.836, -9.922], [1.585, 4.592, -8.138], [0.003, 1.852, -8.137], [-1.581, 4.593, -8.134], [3.19, 1.838, -7.959], [0.001, -0.002, -7.511], [0.002, 5.515, -7.453], [1.592, 2.761, -7.453], [-1.588, 2.76, -7.453], [-0.002, 0.0, -5.534], [4.791, 2.767, -5.493], [-0.001, 5.511, -5.493], [1.583, 2.767, -5.492], [1.595, 4.603, -4.874], [3.187, 1.841, -4.892], [-1.598, 4.603, -4.875], [-0.002, 1.839, -4.874], [1.594, 4.602, -2.917], [3.188, 1.841, -2.917], [-1.594, 4.602, -2.917], [0.0, 1.841, -2.917], [0.0, 0.0, -2.277], [4.783, 2.761, -2.277], [0.0, 5.522, -2.277], [1.594, 2.761, -2.277], [0.0, 0.0, -0.32], [4.783, 2.761, -0.32], [0.0, 5.522, -0.32], [1.594, 2.761, -0.32], [1.594, 4.602, 0.32], [3.188, 1.841, 0.32], [-1.594, 4.602, 0.32], [0.0, 1.841, 0.32], [1.594, 4.602, 2.277], [3.188, 1.841, 2.277], [-1.594, 4.602, 2.277], [0.0, 1.841, 2.277], [0.0, 0.0, 2.917], [4.783, 2.761, 2.917], [0.0, 5.522, 2.917], [1.594, 2.761, 2.917], [0.014, -0.029, 4.935], [4.784, 2.771, 4.867], [0.014, 5.586, 4.875], [1.603, 2.766, 4.869], [1.548, 4.637, 5.629], [3.2, 1.896, 5.617], [-1.516, 4.628, 5.674], [0.0, 1.832, 5.251], [1.519, 3.48, 7.795], [-1.623, 3.668, 7.951], [-0.11, 6.024, 8.236], [3.163, 2.363, 7.631], [-0.002, 2.636, 8.649], [-1.663, 5.235, 9.276], [-0.062, 0.766, 9.187], [1.359, 5.679, 9.5], [0.087, 4.113, 10.726], [3.608, 1.87, 11.048], [-0.948, 2.548, 12.079], [-0.525, 5.718, 12.343], [2.276, 3.46, 12.234], [1.049, 1.81, 13.065], [1.272, 5.165, 13.389], [4.373, 3.907, 13.475], [6.027, 0.728, 15.935], [2.916, 0.792, 15.986], [1.267, 3.556, 16.049], [4.503, 3.509, 17.678], [1.296, 1.646, 18.362], [1.318, 5.372, 18.977], [-1.882, 5.289, 20.724], [-0.354, 2.634, 20.724], [2.963, 2.64, 20.724], [1.265, 5.391, 22.505], [1.325, 1.673, 23.063], [4.467, 3.546, 23.857]]}}], "notes_on_the_results": {"notes": ["in cell 1 one or more of the contact's atoms have at least four N neighbours, as in their nitride, which the mixed layer's thickness can miss; the barrier is that of this reacted interface", "in cell 1 the two interfaces together hold much more N than the semiconductor's formula gives, as the search could add and remove atoms; a real contact with less N to draw on could have another barrier", "at electron barriers under 0.29 eV the Fermi level is inside r²SCAN's own conduction band, whose electrons may hold the barrier up", "in its cell the two crystals have mixed, so the interface isn't abrupt: the barrier there is that of the mixed layer found, and not of the contact's own crystal and face, and the interface energy includes the heat of that reaction, as far as this thin cell and short search let it go", "the search could add or remove atoms at the chemical potentials given, as if from a reservoir, and the interface energy includes what that gained; had the two crystals been their only source, with pure elements left over, the same cells would give 0.02 J/m², or less if those elements reacted in turn"]}, "run_times": ["structure search with the learned potential PET-MAD (90 atoms): 571 s on 16 vCPUs (AMD EPYC).", "r²SCAN relaxation in our DFT code (90 atoms): 103 s on 16 vCPUs (Intel Xeon).", "r²SCAN single point in our DFT code (90 atoms): 436 s on 16 vCPUs (Intel Xeon)."]}